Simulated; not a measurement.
{"formula": "Rb2NaPBr6", "space_group": "Fm-3m", "property": "refractive index and optical absorption", "method": {"name": "r²SCAN+rVV10 by independent particles, moved to HSE06's gap, without excitons, local fields, phonons or spin–orbit coupling", "program": "dft", "known_error": "In our tests on 54 crystals with direct gaps over 1.2 eV, it missed the refractive index measured below the gap by 3% on average, while Abbe numbers were about a quarter too high, and absorption near the edge was often only half the measured."}, "notes": ["The onsets share the error of HSE06's gap. In our tests on 150 semiconductors to which it gave 1 to 4 eV, HSE06 missed the measured gap by 0.3 eV on average, and was up to about 1 eV too narrow in ionic ones.", "The remaining notes are on the crystal's structure and ground state.", "The gap of a halide in r²SCAN+rVV10 is typically 25 to 35% too narrow, by our tests."], "values": {"refractive_index_at_long_wavelengths": 2.07, "electronic_permittivity": 4.28, "refractive_index_at_589_nm": 2.22, "abbe_number": 8.1, "onset_of_direct_absorption_at_1_per_μm_eV": 3.06, "onset_above_band_gap_eV": 0.27, "onset_of_direct_absorption_at_10_per_μm_eV": 3.17, "direct_absorption_at_589_nm_per_μm": 0, "efficiency_of_an_ideal_solar_cell_0.5_μm_thick_by_direct_absorption_percent": 3.5}, "structure": {"cell": {"a": 10.756}, "sites": [["Rb", "8c", 0.25, 0.25, 0.25], ["Na", "4a", 0, 0, 0], ["P", "4b", 0.5, 0.5, 0.5], ["Br", "24e", 0.2622, 0, 0]], "relaxed_in": "r²SCAN+rVV10", "starting_structure": "a calculated one from the Alexandria database"}, "ground_state": {"method": "r²SCAN+rVV10", "program": "dft", "energy_above_hull_meV_per_atom": 55, "magnetic_order": "none"}, "notes_on_the_results": {"notes": ["Every transition is moved up by 0.49 eV, which makes the least direct gap 3.06 eV, as in HSE06. The band gap in HSE06 is 2.79 eV, and without phonons nothing is absorbed between the two.", "The transition across r²SCAN+rVV10's least direct gap, at L, is allowed: its Kane energy 2|p|²/m is 1.89 eV, as a mean over polarisations.", "Up to 10 eV, the mean ε₂, smoothed by 0.1 eV, has peaks of 3.7 at 3.5 eV, 6.7 at 4.0 eV, 5.5 at 5.4 eV and 6.1 at 8.6 eV.", "Sunlight (AM1.5G) offers 3.2 mA/cm² above the band gap of 2.79 eV, of which a film 500 nm thick on a mirror, with no reflection at its front, absorbs 1.6 by direct transitions. With only the radiative loss of a perfect absorber with that gap, a film's efficiency would be 3.5%."]}, "run_times": {"this_property": ["HSE06 single point with band energies (10 atoms, 3×3×3 k-mesh, bands at 3 k-points): 25 s on 16 vCPUs (Intel Xeon).", "r²SCAN+rVV10 single point with independent-particle optics (10 atoms, 4×4×4 k-mesh, 92 bands, k·p interpolation between the k-points): 42 s on 4 vCPUs (Intel Xeon).", "r²SCAN+rVV10 single point with independent-particle optics (10 atoms, 4×4×4 k-mesh, 1 k-point for the optics, 23 empty bands): 25 s on 4 vCPUs (Intel Xeon).", "Together these used 11 vCPU-minutes."]}}